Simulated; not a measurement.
{"material": "amorphous Ge₁₀Se₉₀", "nominal_atomic_percent": {"Ge": 10.0, "Se": 90.0}, "how_its_cells_were_made": "A learned potential (a NEP) cooled 6 melts of about 100 atoms (starting temperature 1200 K) at 0.7 K/ps, under 0.3 GPa, and another, PET-MAD, annealed them. VASP, in r²SCAN+rVV10 without spin, then relaxed each glass's atoms and volume at 0 K. The melts were cooled under a load, which was chosen to bring six trial glasses near their measured densities. So fast a quench leaves more disorder than a real glass has, and the composition may really crystallise or unmix.", "cell": "Number 2 of 6. One cell's values scatter about the glass's.", "atoms_in_the_cell": {"Ge": 10, "Se": 90}, "structure": {"method": "A learned potential's quench, last relaxed in r²SCAN+rVV10 by our DFT code.", "cubic_cell_side_angstrom": 14.45, "positions_angstrom": {"Ge": [[10.06, 7.08, 13.07], [11.83, 9.94, 13.47], [11.67, 2.66, 13.62], [0.97, 7.35, 4.63], [3.61, 8.69, 2.5], [13.63, 4.37, 10.81], [2.27, 5.79, 10.96], [7.4, 1.87, 8.21], [6.94, 12.15, 3.17], [9.49, 11.69, 5.57]], "Se": [[13.66, 6.58, 9.89], [6.19, 6.01, 8.38], [11.33, 12.95, 11.01], [0.85, 1.36, 9.1], [8.36, 3.48, 6.76], [6.56, 2.94, 10.17], [7.44, 11.84, 10.9], [10.71, 6.2, 7.72], [3.65, 10.23, 10.94], [10.42, 3.99, 8.15], [1.98, 12.47, 8.49], [7.7, 6.91, 1.3], [12.26, 12.2, 14.12], [4.5, 7.94, 0.39], [6.61, 10.54, 1.47], [0.42, 5.24, 5.56], [8.59, 8.7, 4.12], [0.74, 7.6, 11.36], [2.87, 1.96, 8.07], [7.15, 11.27, 5.35], [2.24, 2.02, 5.77], [9.95, 1.02, 14.04], [7.22, 3.98, 3.2], [12.39, 6.61, 13.52], [13.73, 11.58, 1.42], [10.45, 0.74, 7.16], [6.08, 3.57, 5.12], [2.54, 10.8, 2.16], [1.92, 8.93, 6.13], [12.58, 9.29, 5.85], [3.44, 12.02, 3.98], [7.88, 1.9, 0.29], [13.92, 1.95, 3.76], [9.56, 9.27, 13.75], [8.94, 0.19, 8.97], [5.0, 13.57, 3.15], [7.21, 1.12, 11.56], [12.35, 1.5, 2.13], [12.39, 0.56, 10.89], [14.35, 8.57, 7.34], [12.46, 2.51, 5.54], [4.74, 8.93, 4.57], [7.05, 7.08, 6.49], [1.89, 14.02, 0.08], [2.56, 4.18, 5.03], [9.33, 6.77, 3.06], [8.18, 12.39, 13.08], [4.0, 12.14, 7.28], [2.42, 8.68, 13.95], [2.52, 5.81, 8.57], [13.69, 3.06, 8.79], [1.85, 1.51, 1.36], [5.74, 13.3, 8.26], [12.38, 9.64, 11.13], [2.93, 10.81, 13.09], [1.79, 10.33, 9.53], [11.09, 4.18, 4.6], [4.58, 3.88, 12.98], [1.88, 0.39, 12.28], [13.28, 0.98, 13.05], [12.71, 12.16, 6.59], [12.48, 12.61, 3.18], [9.08, 8.73, 9.7], [5.49, 6.62, 4.78], [12.2, 3.74, 1.15], [13.06, 8.48, 0.41], [9.32, 6.68, 10.8], [13.34, 11.69, 10.67], [1.13, 3.96, 12.05], [7.82, 1.7, 2.65], [8.57, 5.51, 14.15], [3.79, 13.82, 11.43], [9.71, 13.93, 4.65], [13.48, 8.46, 3.8], [11.76, 6.22, 5.48], [5.85, 0.77, 6.79], [5.33, 0.56, 12.82], [4.1, 2.25, 1.69], [12.55, 14.29, 7.67], [4.49, 5.93, 11.86], [14.21, 12.69, 4.8], [10.08, 11.15, 7.71], [10.44, 10.27, 3.8], [6.23, 12.32, 14.39], [2.14, 6.82, 2.66], [4.27, 7.34, 8.77], [7.02, 9.58, 10.52], [8.91, 13.29, 2.45], [4.09, 4.4, 0.84], [11.38, 4.09, 11.76]]}}, "density": {"method": "The volume that VASP's r²SCAN+rVV10 gave after the learned potential's quench.", "known_error": "It was about 4% under the measured density in 32 chalcogenide glasses and films.", "g_per_cm3": 4.31}, "thermal_conductivity": {"method": "Calculated by the harmonic theory of Allen and Feldman, in r²SCAN+rVV10 without spin, by our plane-wave PAW DFT code. That relaxed the cell's atoms again at its volume, to 0.003 eV/Å, and found its force constants by perturbation theory, at 300 eV and Γ. They were interpolated to 4×4×4 wavevectors. The long-ranged forces of the Born charges are left out in this cell, where the filled and empty levels at that k-point, which may be a defect's, lie within 0.5 eV, and the levels there are smeared by 0.05 eV. A mode's diffusivity sums its couplings to the others by the heat flux, and we gave that sum's delta function a Gaussian's standard deviation of 0.34 meV, which is four spacings of the lower half of the modes. The modes have Bose–Einstein statistics, and the structure is frozen at every temperature. Anharmonicity, the long free paths of sound waves, any electrons' heat and a film's interfaces are left out.", "known_error": "It usually reads low, and it failed its check on changes. For about 35 chalcogenide glasses and films at room temperature, it gave a median of about 0.75 of the measured value, and 0.6 to 1.15 for eight in ten. Most bulk selenides read about 0.7, as did Ge₂Sb₂Te₅, the best-measured film, while one laboratory's films and two Te-rich glasses mostly read high. It followed the changes among bulk Ge–Ga–Se glasses, but among like tellurides it did worse than assuming none. Other temperatures are unchecked, and many such glasses soften or crystallise below 600 K.", "at_300_k_w_per_m_k": 0.136, "along_x_y_and_z_at_300_k_w_per_m_k": [0.115, 0.137, 0.155], "by_temperature_w_per_m_k": {"100 K": 0.126, "150 K": 0.132, "200 K": 0.134, "250 K": 0.135, "300 K": 0.136, "400 K": 0.137, "500 K": 0.137, "600 K": 0.137}}, "run_times": ["r²SCAN+rVV10 relaxation, perturbation theory and Allen–Feldman sums in our DFT code (100 atoms): 1,016 s on 16 vCPUs (AMD EPYC)."]}